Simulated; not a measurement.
{"formula": "V5W4Al", "space_group": "P4/mmm", "property": "plasma frequency and Fermi velocity", "method": {"name": "r²SCAN", "program": "The DFT code and BoltzTraP2 26.3.1", "known_error": "In our tests on 28 metals, its plasma frequencies missed the measured ones by 13% in the median and were mostly too high, most of all in the magnets Fe and FeSn, at 1.7 and 2.6 times the measured."}, "notes": ["BoltzTraP2 interpolated the bands from 891 irreducible k-points. The sums over the Fermi surface are at 300 K, without spin–orbit coupling. The plasma frequency is Drude's, unscreened. All electrons are taken to have one mean free path λ, which isn't calculated. Correlations that make electrons heavier are left out.", "These are the figures of the magnetic order that is given, and can change much with that order."], "caution": "The crystal's structure or ground state is in some doubt; see the notes after the results.", "values": {"plasma_frequency_eV": 3.72, "rms_fermi_velocity_1e5_m_per_s": 3.54, "resistivity_times_mean_free_path_1e-16_ohm_m2": 14.4, "lowest_plasma_frequency_eV": 1.52, "highest_plasma_frequency_eV": 4.42, "resistivity_times_mean_free_path_along_best_axis_1e-16_ohm_m2": 10.4, "resistivity_times_mean_free_path_along_worst_axis_1e-16_ohm_m2": 62.4}, "structure": {"cell": {"a": 3.101, "c": 15.024}, "sites": [["V", "1a", 0, 0, 0], ["V", "2g", 0, 0, 0.2017], ["V", "2g", 0, 0, 0.3983], ["W", "2h", 0.5, 0.5, 0.1014], ["W", "2h", 0.5, 0.5, 0.3051], ["Al", "1d", 0.5, 0.5, 0.5]], "relaxed_in": "r²SCAN", "starting_structure": "a calculated one from the Alexandria database"}, "ground_state": {"method": "r²SCAN", "program": "dft", "energy_above_hull_meV_per_atom": 51, "magnetic_order": "antiferromagnetic"}, "notes_on_the_results": {"notes": ["The plasma frequency is 4.42 eV in the ab plane and 1.52 along c, with a root mean square of 3.72. On their own k-mesh, these sums have 0.61 states per eV and atom at the Fermi level.", "The resistivity times λ is 10.4 × 10⁻¹⁶ Ω m² in the ab plane and 62.4 along c, with a harmonic mean of 14.4.", "The remaining notes are on the crystal's structure and ground state.", "DFT often gives a metal weak moments that the real one lacks, so this one's may not be real."]}, "run_times": {"this_property": ["r²SCAN single point with band energies, 8 runs (10 atoms, 676 k-points, spin-polarised): from 24 s (bands at 63 k-points) to 49 s (bands at 320 k-points) on 16 vCPUs (AMD EPYC), summing to 5.3 min.", "BoltzTraP2, band interpolation and Boltzmann transport, 4 runs (10 atoms, 28 bands): from 5 s (63 irreducible k-points) to 12 s (891 irreducible k-points) on 4 vCPUs (Intel Xeon), summing to 33 s.", "Together these used 88 vCPU-minutes."]}}